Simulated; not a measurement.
{"formula": "Rb2TaNiS4", "space_group": "Fddd", "property": "band gap", "method": {"name": "HSE06, without phonons or spin–orbit coupling, but for the values that name the coupling", "program": "dft", "known_error": "In our tests on 44 magnetic insulators of 3d metals, HSE06 missed the measured gap, mostly an edge of absorption, by 0.7 eV on average, and was usually too wide."}, "notes": ["HSE06's band edges were sought on its k-mesh, at points where the ground state's bands lie at or near their edges, and where its own levels pointed to a narrower gap. So a place that symmetry doesn't fix is usually taken from those bands, and is only rough.", "HSE06 can open a false gap in a magnetic chalcogenide, pnictide or intermetallic compound of V, Cr, Fe, Co or Ni that is really a metal, or make a real gap far too wide: in one of our tests three times the measured one.", "Excitations within a partly filled d shell can absorb light far below this gap.", "That is with the moments along c, and is only an estimate, since a magnet's band edges may be other states in the two methods.", "Coordinates of k are in the reciprocal axes of the conventional cell.", "The remaining notes are on the crystal's structure and ground state.", "r²SCAN's large moments can open a gap in a chalcogenide or pnictide of Fe, Co or Ni that is really a metal, as FeSe is, though a real gap may also be over twice as wide.", "r²SCAN+rVV10 can choose the wrong magnetic order, or give one to a crystal that really has none."], "caution": "The crystal's structure or ground state is in some doubt; see the notes after the results.", "values": {"band_gap_eV": 2.56, "gap_type": "direct", "valence_top_at": "near k = (0.45, 0, 0)", "conduction_bottom_at": "near k = (0.45, 0, 0)", "least_direct_gap_eV": 2.56, "band_gap_with_spin_orbit_eV": 2.55, "sizes_of_the_largest_moments_within_atomic_spheres_μB": {"Ni": 0.91}}, "structure": {"origin_choice": 2, "cell": {"a": 5.55, "b": 13.185, "c": 23.783}, "sites": [["Rb", "16g", 0.125, 0.125, 0.4475], ["Ni", "8a", 0.125, 0.125, 0.125], ["Ta", "8b", 0.125, 0.125, 0.625], ["S", "32h", 0.1252, 0.2788, 0.3204]], "relaxed_in": "r²SCAN+rVV10", "starting_structure": "a calculated one from the Alexandria database"}, "ground_state": {"method": "r²SCAN+rVV10", "program": "dft", "energy_above_hull_meV_per_atom": 27, "band_gap_eV": 0.61, "band_gap_with_spin_orbit_eV": 0.6, "magnetic_order": "ferromagnetic", "kind_of_order_is_decided_in_this_method": false}, "notes_on_the_results": {"notes": ["Both edges belong to the minority spin.", "The gap with spin–orbit coupling is HSE06's, less the 0.01 eV that the coupling takes from the gap in r²SCAN+rVV10 on this structure.", "The remaining notes are on the crystal's structure and ground state.", "The magnetic order is undecided, since the lowest states are too close to rank with confidence."]}, "run_times": {"this_property": ["HSE06 single point with band energies (16 atoms, 24 k-points, bands at 6 k-points, spin-polarised): 34 s on 16 vCPUs (AMD EPYC)."]}}